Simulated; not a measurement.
{"material": "ErAu₂ on β-Ga₂O₃(-201)", "family": "contacts to zinc oxide and gallium oxide", "design": {"semiconductor": "beta-Ga2O3", "face": "(-201)", "contact": "ErAu2"}, "name": "ErAu₂ on β-Ga₂O₃(-201)", "semiconductor": "beta-Ga2O3", "semiconductor_face": "(-201)", "contact": "ErAu2", "contact_structure": "relaxed from COD 1510393", "contact_space_group": "I4/mmm", "spin": "none, so any magnetic order is left out", "terminating_element": null, "segregated_element": null, "method": "Periodic cells of alternating semiconductor and contact, each with two interfaces and its own orientation of the contact, which takes the strain. The learned potential PET-MAD chose each cell's endings and arrangement. The DFT code then relaxed all but the semiconductor's middle in r²SCAN (PAW, 480 eV). That build's own runs of the bulk crystals set its energies and levels against tables of the crystals' lattices, energies of formation and HSE06 band edges. A barrier joins r²SCAN's Fermi level to the bulk's HSE06 band edges through the electrostatic potential in that middle. It and the interface energy are means of the cell's two interfaces. The interface energy is against the bulk semiconductor and the strained contact, whose strain energy is the learned potential's, at the chemical potentials given, which are in the middle of any range that is left free, and against the pure element for any added atoms. That with no reservoir has each cell at the potentials that favour it least, of those that the two crystals allow. A relaxation has settled once its forces are under 0.12 eV/Å and the next step promises under 0.03 eV, or once they are under 0.35 eV/Å and two steps have gained under 0.03 eV.", "check_against_measurements": {"summary": "This method failed its comparison with measurements on such contacts. Against published electron barriers of 28 contacts on ZnO and β-Ga₂O₃, it was 0.57 eV off (root mean square), and 0.28 eV too low on average. The difference between two contacts was 0.75 eV off, which is worse than the 0.25 eV of predicting none, as it makes barriers vary with the metal far more than measured ones do. Compounds and interface energies are unchecked. That comparison came before the search was made to favour stoichiometric faces, and a rerun of most of its cases was still worse than predicting none. The calculated gaps of ZnO and β-Ga₂O₃ are only 2.50 and 4.19 eV, against a measured 3.35 (as quoted in Allen's thesis, University of Canterbury, 2008) and 4.88 (as quoted by Mock et al., Physical Review B 96, 245205, 2017), so hole barriers are probably too low. So these values are this method's, and aren't known to be a real contact's.", "properties": {}}, "notes": ["the 4f electrons of Er are held in the core, as for a trivalent atom", "every interface is clean and at 0 K; the search lets the outer 3 to 4 Å of each crystal mix, which for a reactive metal can take up most or all of the contact, as that may be only 11 Å thick", "the search is short and can miss the lowest arrangement, and the barriers have no image lowering or band bending", "the k-mesh is shifted to leave out the zone's centre, so states at a band's very edge aren't sampled; a negative barrier means that the Fermi level lies in the band, and its size is rough", "the learned potential was given Y in place of Er", "in choosing the cells, any more or less O than a stoichiometric face has was priced at whichever end of the semiconductor's range of chemical potentials favours it least"], "caution": "Some of these results are doubtful; see the notes after them.", "electron_barrier_eV": -0.16, "hole_barrier_eV": 4.35, "hse06_band_gap_eV": 4.19, "interface_energy_J_per_m2": -0.62, "interface_energy_with_no_reservoir_J_per_m2": 0.58, "values_are": "means over the cells", "cells_without_a_result": 0, "barrier_standard_error_eV": null, "barrier_standard_error_is": null, "chemical_potentials_against_the_elements_eV": {"Ga": -2.61, "O": -1.74, "Er": -1.41, "Au": -0.71}, "cells": [{"contact_face": "(110)", "contact_strains_percent": [1.3, -5.1], "area_angstrom2": 67.2, "formula": "Au29Er22Ga57O86", "electron_barrier_eV": -0.36, "hole_barrier_eV": 4.55, "interface_energy_J_per_m2": -0.58, "rough_electron_barriers_at_the_semiconductors_upper_and_lower_faces_from_the_field_in_its_middle_eV": null, "depth_of_the_deepest_atom_whose_bonding_differs_from_the_bulks_angstrom": 4.7, "k_mesh": [4, 4, 1], "largest_force_eV_per_angstrom": 0.027, "relaxation_settled": true, "thickest_mixed_layer_angstrom": 2.9, "contact_atoms": 51, "contact_atoms_over_3.6_angstrom_from_the_semiconductors": 25, "structure_from_the_learned_potential": {"lattice_angstrom": [[4.557, 7.369, 0.0], [-4.557, 7.369, 0.0], [-1.17, -0.238, 40.079]], "species": ["Au", "Au", "Au", "Er", "Au", "Er", "Au", "Au", "Er", "Au", "Au", "Ga", "Au", "Ga", "Er", "O", "Ga", "O", "O", "O", "O", "Er", "Er", "Er", "Er", "O", "O", "O", "O", "Ga", "Ga", "Ga", "Ga", "Ga", "Ga", "O", "O", "O", "O", "O", "O", "O", "O", "O", "Ga", "Ga", "Ga", "Ga", "Ga", "Ga", "O", "O", "O", "O", "O", "O", "O", "O", "O", "Ga", "Ga", "Ga", "Ga", "Ga", "Ga", "O", "O", "O", "O", "O", "O", "O", "O", "O", "Ga", "Ga", "Ga", "Ga", "Ga", "Ga", "O", "O", "O", "O", "O", "O", "O", "O", "O", "Ga", "Ga", "Ga", "Ga", "Ga", "Ga", "O", "O", "O", "O", "O", "O", "O", "O", "O", "Ga", "Ga", "Ga", "Ga", "Ga", "Ga", "O", "O", "O", "O", "O", "O", "O", "O", "O", "Ga", "Ga", "Ga", "Ga", "Ga", "Ga", "O", "O", "O", "O", "O", "O", "O", "O", "O", "Ga", "Ga", "Ga", "Ga", "Ga", "Ga", "O", "O", "O", "O", "O", "O", "O", "O", "O", "Ga", "Ga", "Ga", "Ga", "Ga", "Ga", "O", "O", "O", "O", "Er", "Au", "Er", "Er", "Au", "Er", "Er", "O", "Au", "Au", "Au", "Er", "Au", "Er", "Er", "Au", "Au", "Er", "Er", "Er", "Au", "Au", "Au", "Au", "Au", "Au", "Er", "Er", "Er", "Au", "Au", "Au", "Au", "Au", "Au"], "cartesian_positions_angstrom": [[-1.344, 1.876, -15.929], [-1.484, 11.559, -16.095], [0.047, 4.35, -15.892], [1.404, 11.554, -15.571], [-0.266, 9.209, -14.943], [1.667, 6.783, -15.502], [-4.476, 6.783, -15.486], [-1.639, 6.77, -15.152], [-3.225, 9.365, -14.382], [2.269, 9.035, -13.262], [-1.307, 4.416, -13.414], [0.174, 7.388, -13.171], [-1.164, 11.378, -13.311], [1.23, 5.044, -12.774], [-0.145, 14.21, -12.453], [-3.425, 8.719, -12.24], [1.041, 11.112, -12.205], [-0.409, 7.677, -11.382], [0.252, 4.649, -11.145], [-3.629, 5.446, -11.109], [3.46, 7.431, -10.587], [-0.272, 2.552, -10.88], [-1.663, 9.404, -10.744], [-1.5, 5.883, -10.7], [1.484, 8.403, -10.262], [-2.405, 7.415, -9.461], [1.341, 2.695, -9.392], [-1.756, 2.613, -9.32], [-0.088, 9.675, -9.285], [3.832, 5.652, -9.67], [0.247, 6.775, -8.028], [-2.98, 7.104, -7.82], [1.471, 3.009, -7.617], [-0.024, 10.256, -7.56], [-1.568, 2.89, -7.516], [0.237, 13.697, -6.746], [-1.538, 11.19, -7.027], [-0.056, 3.88, -7.053], [1.474, 11.223, -7.064], [-1.5, 6.372, -6.781], [-3.03, 8.677, -6.728], [1.424, 6.197, -6.57], [0.035, 8.573, -6.673], [3.04, 8.639, -6.626], [-1.471, 7.929, -5.504], [-0.032, 0.575, -5.579], [1.562, 7.933, -5.585], [2.972, 5.196, -5.661], [0.003, 5.188, -5.571], [-3.091, 5.196, -5.63], [3.066, 6.931, -4.625], [-0.021, 6.958, -4.574], [-3.015, 6.992, -4.6], [-1.553, 4.537, -4.696], [-0.047, 11.909, -4.691], [1.507, 4.535, -4.615], [-1.519, 9.461, -4.418], [0.003, 2.086, -4.413], [1.515, 9.44, -4.394], [-1.519, 2.919, -3.778], [0.0, 10.288, -3.778], [1.519, 2.919, -3.778], [3.038, 6.838, -2.711], [0.0, 6.838, -2.711], [-3.038, 6.838, -2.711], [-1.519, 7.698, -2.136], [0.0, 0.329, -2.136], [1.519, 7.698, -2.136], [3.038, 5.181, -1.928], [0.0, 5.181, -1.928], [-3.038, 5.181, -1.928], [-1.519, 2.778, -1.917], [0.0, 10.147, -1.917], [1.519, 2.778, -1.917], [-1.519, 4.521, -0.912], [0.0, 11.89, -0.912], [1.519, 4.521, -0.912], [-1.519, 9.18, -0.887], [0.0, 1.811, -0.887], [1.519, 9.18, -0.887], [-1.519, 10.923, 0.118], [0.0, 3.554, 0.118], [1.519, 10.923, 0.118], [3.038, 8.52, 0.129], [0.0, 8.52, 0.129], [-3.038, 8.52, 0.129], [-1.519, 6.003, 0.337], [0.0, 13.372, 0.337], [1.519, 6.003, 0.337], [3.038, 6.863, 0.912], [0.0, 6.863, 0.912], [-3.038, 6.863, 0.912], [-1.519, 10.782, 1.979], [0.0, 3.413, 1.979], [1.519, 10.782, 1.979], [-1.519, 4.273, 2.554], [0.0, 11.642, 2.554], [1.519, 4.273, 2.554], [-1.519, 9.124, 2.762], [0.0, 1.755, 2.762], [1.519, 9.124, 2.762], [3.038, 6.722, 2.774], [0.0, 6.722, 2.774], [-3.038, 6.722, 2.774], [3.038, 8.465, 3.778], [0.0, 8.465, 3.778], [-3.038, 8.465, 3.778], [-1.519, 5.754, 3.804], [0.0, 13.123, 3.804], [1.519, 5.754, 3.804], [-1.524, 7.497, 4.841], [0.002, 0.13, 4.828], [1.509, 7.495, 4.838], [3.036, 5.116, 4.872], [0.001, 5.122, 4.873], [-3.037, 5.127, 4.863], [-1.515, 2.549, 5.076], [0.002, 9.912, 5.071], [1.536, 2.542, 5.085], [-1.504, 10.81, 5.595], [0.014, 3.436, 5.552], [1.516, 10.815, 5.553], [-0.014, 14.702, 6.66], [-1.541, 7.369, 6.676], [1.48, 7.355, 6.674], [3.026, 8.177, 7.28], [-3.071, 8.183, 7.349], [-0.032, 8.194, 7.353], [1.509, 10.697, 7.433], [0.02, 3.295, 7.452], [-1.5, 10.65, 7.482], [-0.027, 13.092, 7.541], [-1.534, 5.78, 7.613], [1.5, 5.779, 7.643], [3.004, 9.744, 8.323], [-3.053, 9.735, 8.432], [-0.02, 9.762, 8.484], [-0.018, 5.004, 8.531], [-3.061, 5.033, 8.525], [3.054, 5.066, 8.568], [1.508, 9.07, 9.45], [-1.483, 4.032, 9.481], [1.651, 4.027, 9.514], [0.048, 11.458, 9.562], [-1.57, 9.036, 9.647], [-0.104, 1.743, 9.637], [-3.149, 6.464, 9.912], [3.029, 6.502, 10.015], [-0.012, 6.329, 10.024], [1.481, 7.454, 10.233], [-1.593, 7.312, 10.315], [4.534, 7.468, 10.512], [-1.273, 2.94, 11.071], [-2.31, 10.687, 11.188], [0.358, 11.607, 11.518], [0.414, 3.544, 11.847], [1.077, 7.641, 12.077], [-1.545, 7.125, 12.175], [0.118, 0.5, 12.363], [0.123, 5.622, 12.436], [2.142, 10.789, 13.29], [-0.519, 8.895, 13.233], [2.748, 7.77, 13.415], [-1.51, 12.1, 13.28], [-3.136, 6.447, 13.685], [0.698, 2.571, 13.885], [-2.353, 8.449, 14.337], [-0.611, 5.491, 15.302], [0.906, 7.971, 15.922], [-0.253, 10.823, 15.529], [2.44, 10.427, 16.188], [4.031, 7.934, 16.108], [2.36, 5.441, 16.093], [-1.926, 8.423, 16.504], [1.261, 13.161, 16.675], [0.654, 3.209, 16.758], [0.165, 1.594, 19.24], [0.102, 11.498, 18.815], [0.111, 6.615, 18.961], [3.135, 6.631, 18.683], [-1.388, 9.037, 19.439], [-1.382, 4.14, 18.836], [1.745, 4.202, 19.069], [-2.807, 6.552, 19.522], [1.689, 9.054, 18.896], [2.422, 10.527, 21.538], [2.559, 5.749, 21.586], [-2.117, 8.162, 22.316], [0.819, 8.076, 21.662], [0.868, 3.209, 21.55], [0.938, 13.009, 22.11], [-0.574, 5.67, 21.811], [4.066, 8.192, 22.248], [-0.553, 10.612, 21.673]]}, "structure_relaxed_in_r2scan": {"lattice_angstrom": [[4.557, 7.369, 0.0], [-4.557, 7.369, 0.0], [-1.059, -0.322, 39.721]], "species": ["Au", "Au", "Au", "Er", "Au", "Er", "Au", "Au", "Er", "Au", "Au", "Ga", "Au", "Ga", "Er", "O", "Ga", "O", "O", "O", "O", "Er", "Er", "Er", "Er", "O", "O", "O", "O", "Ga", "Ga", "Ga", "Ga", "Ga", "Ga", "O", "O", "O", "O", "O", "O", "O", "O", "O", "Ga", "Ga", "Ga", "Ga", "Ga", "Ga", "O", "O", "O", "O", "O", "O", "O", "O", "O", "Ga", "Ga", "Ga", "Ga", "Ga", "Ga", "O", "O", "O", "O", "O", "O", "O", "O", "O", "Ga", "Ga", "Ga", "Ga", "Ga", "Ga", "O", "O", "O", "O", "O", "O", "O", "O", "O", "Ga", "Ga", "Ga", "Ga", "Ga", "Ga", "O", "O", "O", "O", "O", "O", "O", "O", "O", "Ga", "Ga", "Ga", "Ga", "Ga", "Ga", "O", "O", "O", "O", "O", "O", "O", "O", "O", "Ga", "Ga", "Ga", "Ga", "Ga", "Ga", "O", "O", "O", "O", "O", "O", "O", "O", "O", "Ga", "Ga", "Ga", "Ga", "Ga", "Ga", "O", "O", "O", "O", "O", "O", "O", "O", "O", "Ga", "Ga", "Ga", "Ga", "Ga", "Ga", "O", "O", "O", "O", "Er", "Au", "Er", "Er", "Au", "Er", "Er", "O", "Au", "Au", "Au", "Er", "Au", "Er", "Er", "Au", "Au", "Er", "Er", "Er", "Au", "Au", "Au", "Au", "Au", "Au", "Er", "Er", "Er", "Au", "Au", "Au", "Au", "Au", "Au"], "cartesian_positions_angstrom": [[-1.49, 2.087, -15.781], [-1.556, 11.778, -15.818], [0.059, 4.477, -15.921], [1.341, 11.871, -15.574], [-0.333, 9.332, -15.018], [1.548, 6.974, -15.561], [-4.592, 7.01, -15.396], [-1.882, 6.948, -14.502], [-3.37, 9.56, -14.21], [2.337, 9.122, -13.081], [-1.193, 4.294, -13.508], [0.334, 7.602, -13.146], [-1.319, 11.375, -13.038], [1.078, 5.151, -12.654], [-0.243, 14.419, -12.4], [-3.513, 8.817, -12.066], [1.078, 11.262, -12.398], [-0.385, 7.907, -11.411], [0.121, 4.959, -10.833], [-3.697, 5.523, -11.264], [3.204, 7.034, -10.56], [-0.234, 2.882, -10.833], [-1.653, 9.488, -10.631], [-1.597, 6.143, -11.119], [1.541, 8.381, -10.285], [-2.3, 7.344, -9.474], [1.306, 2.67, -9.33], [-1.694, 2.486, -9.319], [-0.027, 9.579, -9.228], [3.671, 5.226, -10.086], [0.326, 6.772, -8.087], [-2.954, 7.047, -7.866], [1.481, 2.997, -7.576], [-0.008, 10.245, -7.55], [-1.549, 2.861, -7.54], [0.258, 13.681, -6.751], [-1.526, 11.17, -6.994], [-0.054, 3.852, -7.017], [1.502, 11.19, -7.045], [-1.507, 6.331, -6.746], [-3.013, 8.637, -6.739], [1.445, 6.188, -6.543], [0.035, 8.587, -6.612], [3.049, 8.636, -6.592], [-1.466, 7.927, -5.519], [-0.017, 0.56, -5.594], [1.564, 7.933, -5.582], [2.976, 5.198, -5.663], [0.001, 5.194, -5.579], [-3.07, 5.193, -5.646], [3.078, 6.932, -4.605], [-0.024, 6.955, -4.555], [-3.014, 6.997, -4.581], [-1.547, 4.546, -4.663], [-0.034, 11.91, -4.684], [1.51, 4.539, -4.594], [-1.52, 9.448, -4.388], [0.006, 2.073, -4.394], [1.519, 9.427, -4.357], [-1.519, 2.919, -3.778], [0.0, 10.288, -3.778], [1.519, 2.919, -3.778], [3.038, 6.838, -2.711], [0.0, 6.838, -2.711], [-3.038, 6.838, -2.711], [-1.519, 7.698, -2.136], [0.0, 0.329, -2.136], [1.519, 7.698, -2.136], [3.038, 5.181, -1.928], [0.0, 5.181, -1.928], [-3.038, 5.181, -1.928], [-1.519, 2.778, -1.917], [0.0, 10.147, -1.917], [1.519, 2.778, -1.917], [-1.519, 4.521, -0.912], [0.0, 11.89, -0.912], [1.519, 4.521, -0.912], [-1.519, 9.18, -0.887], [0.0, 1.811, -0.887], [1.519, 9.18, -0.887], [-1.519, 10.923, 0.118], [0.0, 3.554, 0.118], [1.519, 10.923, 0.118], [3.038, 8.52, 0.129], [0.0, 8.52, 0.129], [-3.038, 8.52, 0.129], [-1.519, 6.003, 0.337], [0.0, 13.372, 0.337], [1.519, 6.003, 0.337], [3.038, 6.863, 0.912], [0.0, 6.863, 0.912], [-3.038, 6.863, 0.912], [-1.519, 10.782, 1.979], [0.0, 3.413, 1.979], [1.519, 10.782, 1.979], [-1.519, 4.273, 2.554], [0.0, 11.642, 2.554], [1.519, 4.273, 2.554], [-1.519, 9.124, 2.762], [0.0, 1.755, 2.762], [1.519, 9.124, 2.762], [3.038, 6.722, 2.774], [0.0, 6.722, 2.774], [-3.038, 6.722, 2.774], [3.038, 8.465, 3.778], [0.0, 8.465, 3.778], [-3.038, 8.465, 3.778], [-1.519, 5.754, 3.804], [0.0, 13.123, 3.804], [1.519, 5.754, 3.804], [-1.519, 7.486, 4.821], [0.005, 0.123, 4.81], [1.52, 7.488, 4.82], [3.038, 5.097, 4.839], [0.002, 5.106, 4.843], [-3.035, 5.108, 4.834], [-1.508, 2.577, 5.028], [0.008, 9.943, 5.02], [1.533, 2.571, 5.032], [-1.505, 10.799, 5.611], [0.016, 3.434, 5.59], [1.524, 10.807, 5.584], [0.01, 14.694, 6.669], [-1.515, 7.333, 6.685], [1.508, 7.336, 6.686], [3.048, 8.192, 7.222], [-3.038, 8.193, 7.261], [-0.006, 8.205, 7.253], [1.531, 10.683, 7.437], [0.037, 3.293, 7.456], [-1.492, 10.642, 7.47], [-0.005, 13.082, 7.528], [-1.508, 5.76, 7.64], [1.516, 5.755, 7.628], [3.038, 9.704, 8.374], [-3.014, 9.681, 8.475], [-0.014, 9.724, 8.485], [0.014, 4.966, 8.592], [-3.048, 5.01, 8.557], [3.07, 5.052, 8.576], [1.5, 8.99, 9.385], [-1.49, 3.98, 9.505], [1.658, 4.006, 9.521], [0.036, 11.444, 9.54], [-1.502, 8.93, 9.525], [-0.0, 1.674, 9.52], [-3.142, 6.449, 9.928], [3.035, 6.52, 9.975], [0.005, 6.285, 10.065], [1.477, 7.434, 10.298], [-1.568, 7.28, 10.328], [4.532, 7.48, 10.518], [-1.37, 2.926, 11.168], [-2.361, 10.875, 11.309], [0.228, 11.732, 11.544], [0.335, 3.646, 11.888], [1.003, 7.646, 12.118], [-1.558, 7.144, 12.191], [0.116, 0.494, 12.384], [0.053, 5.656, 12.597], [1.952, 10.879, 13.225], [-0.556, 8.92, 13.248], [2.712, 7.841, 13.362], [-1.637, 12.212, 13.386], [-3.153, 6.483, 13.614], [0.649, 2.535, 13.809], [-2.402, 8.48, 14.266], [-0.668, 5.734, 15.464], [0.866, 8.148, 15.898], [-0.387, 10.823, 15.597], [2.403, 10.641, 16.062], [3.924, 8.117, 16.032], [2.371, 5.608, 16.143], [-2.03, 8.4, 16.408], [0.987, 13.204, 16.488], [0.661, 3.32, 16.556], [0.141, 1.814, 19.018], [0.097, 11.602, 18.775], [0.144, 6.791, 18.803], [3.194, 6.754, 18.736], [-1.426, 9.172, 19.239], [-1.385, 4.307, 18.779], [1.692, 4.348, 18.931], [-2.847, 6.756, 19.085], [1.724, 9.203, 18.694], [2.41, 10.5, 21.371], [2.475, 5.659, 21.465], [-2.188, 8.086, 21.99], [0.818, 8.059, 21.476], [0.849, 3.161, 21.483], [0.876, 12.961, 21.556], [-0.638, 5.671, 21.443], [4.003, 8.108, 21.794], [-0.591, 10.543, 21.556]]}}, {"contact_face": "(110)", "contact_strains_percent": [2.0, -5.7], "area_angstrom2": 67.2, "formula": "Au30Er20Ga54O82", "electron_barrier_eV": 0.04, "hole_barrier_eV": 4.15, "interface_energy_J_per_m2": -0.67, "rough_electron_barriers_at_the_semiconductors_upper_and_lower_faces_from_the_field_in_its_middle_eV": null, "depth_of_the_deepest_atom_whose_bonding_differs_from_the_bulks_angstrom": 4.9, "k_mesh": [4, 4, 1], "largest_force_eV_per_angstrom": 0.098, "relaxation_settled": true, "thickest_mixed_layer_angstrom": 3.2, "contact_atoms": 50, "contact_atoms_over_3.6_angstrom_from_the_semiconductors": 21, "structure_from_the_learned_potential": {"lattice_angstrom": [[4.557, 7.369, 0.0], [-4.557, 7.369, 0.0], [0.035, 0.669, 38.161]], "species": ["Er", "Au", "Au", "Er", "Er", "Au", "Au", "Au", "Au", "Au", "Ga", "Ga", "Ga", "Au", "Au", "Er", "O", "Er", "Er", "Ga", "O", "O", "O", "O", "O", "O", "O", "O", "Er", "Er", "Ga", "Ga", "Ga", "Ga", "Ga", "O", "O", "O", "O", "O", "O", "O", "O", "O", "Ga", "Ga", "Ga", "Ga", "Ga", "Ga", "O", "O", "O", "O", "O", "O", "O", "O", "O", "Ga", "Ga", "Ga", "Ga", "Ga", "Ga", "O", "O", "O", "O", "O", "O", "O", "O", "O", "Ga", "Ga", "Ga", "Ga", "Ga", "Ga", "O", "O", "O", "O", "O", "O", "O", "O", "O", "Ga", "Ga", "Ga", "Ga", "Ga", "Ga", "O", "O", "O", "O", "O", "O", "O", "O", "O", "Ga", "Ga", "Ga", "Ga", "Ga", "Ga", "O", "O", "O", "O", "O", "O", "O", "O", "O", "Ga", "Ga", "Ga", "Ga", "Ga", "Ga", "O", "O", "O", "O", "O", "O", "O", "O", "O", "Ga", "Ga", "Ga", "Ga", "Ga", "Ga", "O", "O", "O", "O", "O", "O", "O", "O", "O", "Ga", "Ga", "Er", "Er", "Er", "O", "Au", "Au", "Au", "Ga", "Er", "Er", "Au", "Er", "Au", "Au", "Au", "Au", "Au", "Er", "Er", "Er", "Au", "Au", "Au", "Au", "Au", "Au", "Er", "Er", "Er", "Au", "Au", "Au", "Au", "Au", "Au"], "cartesian_positions_angstrom": [[1.392, 10.788, -14.645], [-1.552, 10.904, -14.854], [3.024, 8.451, -15.025], [-3.128, 8.502, -14.686], [1.611, 6.007, -15.242], [-0.018, 3.652, -15.015], [-1.657, 5.947, -14.651], [0.013, 13.342, -14.374], [-0.08, 8.328, -14.797], [-1.197, 2.851, -12.609], [-0.845, 9.934, -12.467], [0.251, 6.55, -12.787], [-1.108, 0.222, -12.483], [-3.2, 9.038, -11.852], [2.373, 5.086, -12.347], [-3.022, 6.002, -11.616], [-0.923, 6.435, -11.306], [-0.214, 4.368, -10.282], [1.508, 9.976, -10.389], [-1.53, 11.508, -10.103], [-2.689, 4.706, -9.795], [-3.054, 7.188, -9.333], [3.128, 5.781, -9.07], [-0.171, 5.934, -8.847], [1.503, 3.393, -9.211], [-0.384, 10.144, -9.179], [-1.142, 2.602, -9.157], [1.482, 8.018, -9.375], [-0.918, 7.867, -9.58], [3.943, 7.824, -9.316], [1.52, 6.393, -8.396], [-2.917, 5.738, -8.101], [-1.486, 2.894, -7.354], [1.516, 3.04, -7.405], [-0.045, 10.308, -7.345], [1.527, 11.26, -7.111], [-1.675, 6.174, -6.634], [0.206, 13.552, -6.711], [-0.032, 3.835, -6.814], [-1.514, 11.218, -6.803], [-3.036, 8.686, -6.763], [-0.013, 8.571, -6.765], [3.065, 8.518, -6.784], [1.54, 6.205, -6.565], [-1.546, 7.953, -5.676], [0.046, 0.559, -5.668], [1.517, 7.913, -5.606], [3.037, 5.266, -5.54], [-0.034, 5.272, -5.565], [-3.044, 5.332, -5.426], [3.084, 7.007, -4.613], [-0.022, 7.012, -4.618], [-3.041, 7.078, -4.563], [-1.54, 4.581, -4.548], [0.006, 11.951, -4.566], [1.497, 4.601, -4.546], [-1.512, 9.468, -4.457], [-0.01, 2.089, -4.458], [1.524, 9.487, -4.507], [-1.519, 2.919, -3.778], [0.0, 10.288, -3.778], [1.519, 2.919, -3.778], [3.038, 6.838, -2.711], [0.0, 6.838, -2.711], [-3.038, 6.838, -2.711], [-1.519, 7.698, -2.136], [0.0, 0.329, -2.136], [1.519, 7.698, -2.136], [3.038, 5.181, -1.928], [0.0, 5.181, -1.928], [-3.038, 5.181, -1.928], [-1.519, 2.778, -1.917], [0.0, 10.147, -1.917], [1.519, 2.778, -1.917], [-1.519, 4.521, -0.912], [0.0, 11.89, -0.912], [1.519, 4.521, -0.912], [-1.519, 9.18, -0.887], [0.0, 1.811, -0.887], [1.519, 9.18, -0.887], [-1.519, 10.923, 0.118], [0.0, 3.554, 0.118], [1.519, 10.923, 0.118], [3.038, 8.52, 0.129], [0.0, 8.52, 0.129], [-3.038, 8.52, 0.129], [-1.519, 6.003, 0.337], [0.0, 13.372, 0.337], [1.519, 6.003, 0.337], [3.038, 6.863, 0.912], [0.0, 6.863, 0.912], [-3.038, 6.863, 0.912], [-1.519, 10.782, 1.979], [0.0, 3.413, 1.979], [1.519, 10.782, 1.979], [-1.519, 4.273, 2.554], [0.0, 11.642, 2.554], [1.519, 4.273, 2.554], [-1.519, 9.124, 2.762], [0.0, 1.755, 2.762], [1.519, 9.124, 2.762], [3.038, 6.722, 2.774], [0.0, 6.722, 2.774], [-3.038, 6.722, 2.774], [3.038, 8.465, 3.778], [0.0, 8.465, 3.778], [-3.038, 8.465, 3.778], [-1.519, 5.754, 3.804], [0.0, 13.123, 3.804], [1.519, 5.754, 3.804], [-1.508, 7.497, 4.814], [-0.012, 0.128, 4.817], [1.518, 7.496, 4.852], [3.039, 5.115, 4.84], [-0.001, 5.112, 4.84], [-3.038, 5.101, 4.853], [-1.515, 2.553, 5.051], [-0.002, 9.924, 5.051], [1.52, 2.563, 5.06], [-1.511, 10.82, 5.578], [-0.005, 3.448, 5.58], [1.522, 10.79, 5.592], [-1.488, 7.347, 6.654], [4.524, 7.344, 6.656], [1.512, 7.349, 6.713], [-3.039, 8.141, 7.237], [-0.005, 8.206, 7.352], [3.035, 8.197, 7.343], [-1.49, 5.715, 7.479], [-0.003, 3.285, 7.446], [-0.033, 13.088, 7.496], [1.534, 10.64, 7.46], [-1.52, 10.663, 7.446], [1.511, 5.728, 7.56], [-3.039, 9.727, 8.246], [-3.038, 5.071, 8.372], [3.059, 9.712, 8.501], [-0.013, 5.069, 8.589], [-0.026, 9.713, 8.527], [3.035, 5.046, 8.586], [-1.508, 4.036, 9.482], [0.029, 11.409, 9.482], [1.502, 4.082, 9.506], [0.118, 1.661, 9.544], [-1.667, 9.054, 9.547], [1.524, 9.12, 9.733], [-0.094, 6.439, 9.955], [-3.034, 6.322, 9.992], [3.092, 6.399, 9.951], [-1.563, 7.402, 10.575], [-4.542, 7.334, 10.531], [1.5, 7.324, 11.023], [1.546, 11.065, 11.011], [1.408, 2.737, 11.132], [0.64, 12.325, 12.509], [-0.729, 3.869, 13.155], [3.893, 8.503, 12.713], [-0.794, 8.761, 12.692], [-0.853, 11.33, 13.207], [-3.154, 6.502, 13.736], [1.539, 9.361, 14.866], [2.777, 6.573, 14.643], [1.415, 3.928, 15.128], [0.036, 6.552, 14.3], [-1.625, 8.726, 15.413], [-1.699, 4.692, 15.624], [0.016, 1.3, 15.457], [-0.083, 11.826, 15.624], [-3.067, 9.065, 18.053], [1.437, 6.654, 17.476], [1.472, 11.587, 18.15], [-0.007, 9.146, 17.69], [-0.024, 14.007, 17.71], [-0.025, 4.172, 17.906], [2.963, 9.117, 17.806], [-1.596, 6.656, 17.839], [-1.605, 11.564, 18.023], [1.413, 4.168, 20.565], [1.376, 9.086, 20.469], [-3.194, 6.637, 20.77], [-0.132, 11.556, 20.768], [-0.132, 1.714, 20.624], [-0.117, 6.621, 20.316], [-1.647, 4.186, 20.781], [-1.625, 9.06, 20.799], [2.926, 6.634, 20.154]]}, "structure_relaxed_in_r2scan": {"lattice_angstrom": [[4.557, 7.369, 0.0], [-4.557, 7.369, 0.0], [-0.024, 0.663, 37.935]], "species": ["Er", "Au", "Au", "Er", "Er", "Au", "Au", "Au", "Au", "Au", "Ga", "Ga", "Ga", "Au", "Au", "Er", "O", "Er", "Er", "Ga", "O", "O", "O", "O", "O", "O", "O", "O", "Er", "Er", "Ga", "Ga", "Ga", "Ga", "Ga", "O", "O", "O", "O", "O", "O", "O", "O", "O", "Ga", "Ga", "Ga", "Ga", "Ga", "Ga", "O", "O", "O", "O", "O", "O", "O", "O", "O", "Ga", "Ga", "Ga", "Ga", "Ga", "Ga", "O", "O", "O", "O", "O", "O", "O", "O", "O", "Ga", "Ga", "Ga", "Ga", "Ga", "Ga", "O", "O", "O", "O", "O", "O", "O", "O", "O", "Ga", "Ga", "Ga", "Ga", "Ga", "Ga", "O", "O", "O", "O", "O", "O", "O", "O", "O", "Ga", "Ga", "Ga", "Ga", "Ga", "Ga", "O", "O", "O", "O", "O", "O", "O", "O", "O", "Ga", "Ga", "Ga", "Ga", "Ga", "Ga", "O", "O", "O", "O", "O", "O", "O", "O", "O", "Ga", "Ga", "Ga", "Ga", "Ga", "Ga", "O", "O", "O", "O", "O", "O", "O", "O", "O", "Ga", "Ga", "Er", "Er", "Er", "O", "Au", "Au", "Au", "Ga", "Er", "Er", "Au", "Er", "Au", "Au", "Au", "Au", "Au", "Er", "Er", "Er", "Au", "Au", "Au", "Au", "Au", "Au", "Er", "Er", "Er", "Au", "Au", "Au", "Au", "Au", "Au"], "cartesian_positions_angstrom": [[1.452, 10.8, -14.706], [-1.506, 10.872, -14.777], [3.078, 8.474, -15.022], [-3.024, 8.438, -14.795], [1.693, 5.987, -15.186], [0.1, 3.582, -14.889], [-1.585, 5.891, -14.72], [0.08, 13.316, -14.448], [-0.003, 8.321, -14.768], [-1.364, 2.826, -12.524], [-0.814, 9.778, -12.46], [0.218, 6.427, -12.851], [-1.038, 0.191, -12.613], [-3.252, 8.966, -11.942], [2.342, 5.065, -12.333], [-2.992, 5.882, -11.749], [-0.961, 6.375, -11.366], [-0.253, 4.391, -10.266], [1.437, 10.04, -10.303], [-1.529, 11.568, -10.099], [-2.707, 4.764, -9.783], [-3.079, 7.288, -9.292], [3.156, 5.873, -9.077], [-0.174, 6.021, -8.907], [1.479, 3.499, -9.219], [-0.458, 10.097, -9.15], [-1.136, 2.593, -9.177], [1.488, 8.078, -9.398], [-0.96, 7.867, -9.758], [3.916, 7.841, -9.661], [1.522, 6.47, -8.422], [-2.948, 5.823, -8.12], [-1.489, 2.885, -7.38], [1.506, 3.043, -7.441], [-0.061, 10.297, -7.346], [1.518, 11.26, -7.12], [-1.688, 6.182, -6.623], [0.19, 13.55, -6.654], [-0.041, 3.835, -6.825], [-1.524, 11.214, -6.796], [-3.034, 8.724, -6.683], [-0.002, 8.599, -6.662], [3.038, 8.564, -6.678], [1.527, 6.221, -6.576], [-1.548, 7.955, -5.667], [0.037, 0.572, -5.678], [1.516, 7.927, -5.593], [3.043, 5.276, -5.571], [-0.027, 5.269, -5.584], [-3.047, 5.322, -5.432], [3.068, 6.99, -4.59], [-0.029, 6.991, -4.593], [-3.039, 7.067, -4.544], [-1.539, 4.582, -4.544], [0.005, 11.949, -4.548], [1.506, 4.594, -4.552], [-1.512, 9.444, -4.392], [-0.008, 2.074, -4.402], [1.519, 9.466, -4.434], [-1.519, 2.919, -3.778], [0.0, 10.288, -3.778], [1.519, 2.919, -3.778], [3.038, 6.838, -2.711], [0.0, 6.838, -2.711], [-3.038, 6.838, -2.711], [-1.519, 7.698, -2.136], [0.0, 0.329, -2.136], [1.519, 7.698, -2.136], [3.038, 5.181, -1.928], [0.0, 5.181, -1.928], [-3.038, 5.181, -1.928], [-1.519, 2.778, -1.917], [0.0, 10.147, -1.917], [1.519, 2.778, -1.917], [-1.519, 4.521, -0.912], [0.0, 11.89, -0.912], [1.519, 4.521, -0.912], [-1.519, 9.18, -0.887], [0.0, 1.811, -0.887], [1.519, 9.18, -0.887], [-1.519, 10.923, 0.118], [0.0, 3.554, 0.118], [1.519, 10.923, 0.118], [3.038, 8.52, 0.129], [0.0, 8.52, 0.129], [-3.038, 8.52, 0.129], [-1.519, 6.003, 0.337], [0.0, 13.372, 0.337], [1.519, 6.003, 0.337], [3.038, 6.863, 0.912], [0.0, 6.863, 0.912], [-3.038, 6.863, 0.912], [-1.519, 10.782, 1.979], [0.0, 3.413, 1.979], [1.519, 10.782, 1.979], [-1.519, 4.273, 2.554], [0.0, 11.642, 2.554], [1.519, 4.273, 2.554], [-1.519, 9.124, 2.762], [0.0, 1.755, 2.762], [1.519, 9.124, 2.762], [3.038, 6.722, 2.774], [0.0, 6.722, 2.774], [-3.038, 6.722, 2.774], [3.038, 8.465, 3.778], [0.0, 8.465, 3.778], [-3.038, 8.465, 3.778], [-1.519, 5.754, 3.804], [0.0, 13.123, 3.804], [1.519, 5.754, 3.804], [-1.507, 7.497, 4.805], [-0.011, 0.127, 4.805], [1.518, 7.494, 4.844], [3.039, 5.099, 4.808], [0.0, 5.097, 4.806], [-3.038, 5.083, 4.814], [-1.514, 2.573, 5.011], [-0.003, 9.942, 5.015], [1.522, 2.587, 5.014], [-1.512, 10.817, 5.598], [-0.004, 3.446, 5.595], [1.521, 10.785, 5.606], [-1.486, 7.355, 6.674], [4.526, 7.35, 6.674], [1.517, 7.351, 6.737], [-3.039, 8.178, 7.188], [0.002, 8.232, 7.318], [3.036, 8.225, 7.313], [-1.484, 5.721, 7.476], [0.007, 3.293, 7.436], [-0.031, 13.09, 7.486], [1.528, 10.642, 7.448], [-1.524, 10.673, 7.444], [1.517, 5.734, 7.58], [-3.039, 9.73, 8.273], [-3.034, 5.07, 8.392], [3.074, 9.714, 8.53], [-0.008, 5.075, 8.638], [-0.033, 9.709, 8.552], [3.046, 5.052, 8.635], [-1.522, 4.051, 9.47], [0.043, 11.41, 9.477], [1.506, 4.058, 9.528], [0.122, 1.663, 9.516], [-1.656, 9.049, 9.515], [1.527, 9.123, 9.706], [-0.068, 6.467, 9.969], [-3.017, 6.313, 9.962], [3.088, 6.425, 9.97], [-1.567, 7.401, 10.595], [-4.514, 7.32, 10.592], [1.514, 7.377, 11.017], [1.554, 11.066, 11.022], [1.403, 2.684, 11.142], [0.672, 12.373, 12.44], [-0.644, 3.899, 13.041], [3.814, 8.517, 12.714], [-0.744, 8.825, 12.656], [-0.82, 11.383, 13.143], [-3.23, 6.514, 13.743], [1.502, 9.308, 14.837], [2.708, 6.572, 14.574], [1.408, 3.919, 15.124], [-0.031, 6.504, 14.263], [-1.628, 8.679, 15.358], [-1.725, 4.609, 15.526], [-0.024, 1.307, 15.411], [-0.113, 11.873, 15.556], [-3.082, 9.05, 17.917], [1.443, 6.628, 17.443], [1.434, 11.548, 18.015], [-0.022, 9.094, 17.658], [-0.029, 13.991, 17.571], [-0.033, 4.163, 17.839], [2.932, 9.102, 17.716], [-1.612, 6.621, 17.722], [-1.63, 11.531, 17.919], [1.422, 4.15, 20.441], [1.41, 9.078, 20.349], [-3.149, 6.616, 20.504], [-0.115, 11.544, 20.617], [-0.096, 1.69, 20.454], [-0.1, 6.616, 20.245], [-1.628, 4.162, 20.596], [-1.595, 9.052, 20.558], [2.932, 6.61, 20.024]]}}], "notes_on_the_results": {"why_null": "Values of barrier_standard_error_eV, barrier_standard_error_is and rough_electron_barriers_at_the_semiconductors_upper_and_lower_faces_from_the_field_in_its_middle_eV that aren't known to be sound are left out.", "notes": ["in cells 1 and 2 one or more of the contact's atoms have at least four O neighbours, as in their oxide, which the mixed layer's thickness can miss; the barrier is that of this reacted interface", "at electron barriers under 0.31 eV the Fermi level is inside r²SCAN's own conduction band, whose electrons may hold the barrier up", "in all of its cells the two crystals have mixed, so the interface isn't abrupt: the barrier there is that of the mixed layer found, and not of the contact's own crystal and face, and the interface energy includes the heat of that reaction, as far as this thin cell and short search let it go", "the search could add or remove atoms at the chemical potentials given, as if from a reservoir, and the interface energy includes what that gained; had the two crystals been their only source, with pure elements left over, the same cells would give 0.58 J/m², or less if those elements reacted in turn", "the valence edge is the highest level on the k-mesh, without spin–orbit coupling, so the gap and the hole barrier may be a little over this method's converged values", "the bulk lattices, and any relaxation that isn't's, with its printed forces, are from older builds, which hold a lanthanide's 4f shell in the core by other PAW files: pslibrary's, with an added f projector"]}, "run_times": ["structure search with the learned potential PET-MAD, 2 runs (186 to 194 atoms): 850 to 1,030 s each on 16 vCPUs (AMD EPYC).", "r²SCAN relaxation, 2 runs (186 to 194 atoms): 363 to 675 s each on 16 vCPUs (Intel Xeon).", "r²SCAN single point of a contact's cell, 2 runs (186 to 194 atoms): 134 to 329 s each on 32 vCPUs (AMD EPYC, Intel Xeon).", "r²SCAN single point of the bulk semiconductor in the DFT code (10 atoms): 6 s on 16 vCPUs (AMD EPYC).", "r²SCAN single points of the bulk references in the DFT code, 6 runs (1 to 10 atoms): 3 to 48 s each on 8 vCPUs (AMD EPYC, Intel Xeon)."]}